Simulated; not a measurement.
{"formula": "InTaSe4", "space_group": "C2/m", "property": "electric field gradients and quadrupole couplings", "method": {"name": "r²SCAN+rVV10", "program": "dft", "known_error": "In our tests on 74 crystals, 83 quadrupole couplings of various elements lay typically 10% from the measured ones, and within 25% four times in five, though small ones can be far off."}, "notes": ["The gradients are for atoms at rest. Vzz is the tensor's principal value of largest size. A coupling is the size of eQVzz/h, for the isotope's tabulated quadrupole moment Q (Stone, IAEA, INDC(NDS)-0833, 2021). A site's number counts its element's sites in the structure's order.", "Spin–orbit coupling is left out, which can move the gradients at and beside In and Ta. In our tests it moved some heavy elements' by next to nothing, and Bi's in Bi₂Se₃ by over half."], "caution": "Some of these results are doubtful; see the notes after them.", "structure": {"cell": {"a": 13.752, "b": 3.683, "c": 6.731, "beta": 118.26}, "sites": [["In", "2a", 0, 0, 0], ["Ta", "2d", 0, 0.5, 0.5], ["Se", "4i", 0.129, 0, 0.4858], ["Se", "4i", 0.3765, 0, 0.0627]], "relaxed_in": "r²SCAN+rVV10", "starting_structure": "a calculated one from the Alexandria database"}, "values": {"sites": {"In": {"Vzz_1e21_V_per_m2": 13.6, "asymmetry": 0.16, "Vzz_axis": "towards a neighbouring Se", "isotope": "115In", "quadrupole_coupling_size_MHz": 254, "highest_NQR_line_MHz": 42.2}, "Ta": {"Vzz_1e21_V_per_m2": 8.29, "asymmetry": 0.87, "isotope": "181Ta", "quadrupole_coupling_size_MHz": 635, "highest_NQR_line_MHz": 125}, "Se1": {"Vzz_1e21_V_per_m2": -3.93, "asymmetry": 0.49}, "Se2": {"Vzz_1e21_V_per_m2": -10.9, "asymmetry": 0.04}}}, "ground_state": {"method": "r²SCAN+rVV10", "program": "dft", "energy_above_hull_meV_per_atom": 74, "magnetic_order": "none"}, "notes_on_the_results": {"notes": ["By Löwdin's projections, In's p orbital along the axis of Vzz holds 0.50 electrons, and the two across it 0.56 each on average. These counts move charge from anions to cations, so they compare only between sites with like neighbours, and to about 0.03 electron. In our tests an imbalance of under 0.2 electron followed the gradient poorly.", "At Ta, Se1 and Se2, a coarser mesh of k-points may change the gradient by up to a quarter, or by 0.04 × 10²¹ V/m² where it is small.", "Where the asymmetry is near 1, Vzz's sign and axis say little.", "The remaining notes are on the crystal's structure and ground state.", "The ground state's bands, in r²SCAN+rVV10, touch or overlap only slightly, and that functional can close a real gap."]}, "run_times": {"this_property": ["r²SCAN+rVV10 single point with electric field gradients, 2 runs (6 atoms): 23 s (1,296 k-points) and 36 s (2,916 k-points) on 16 vCPUs (Intel Xeon).", "r²SCAN+rVV10 single point (6 atoms, 648 k-points): 19 s on 16 vCPUs (Intel Xeon).", "Together these used 21 vCPU-minutes."]}}